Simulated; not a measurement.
{"formula": "CsRb2SbSe4", "space_group": "I-4", "property": "effective masses", "method": {"name": "r²SCAN+rVV10 without spin–orbit coupling or phonons, as the bare bands' conductivity masses, averaged over each edge's carriers at 300 K", "program": "The DFT code and BoltzTraP2 26.3.1", "known_error": "In our tests against HSE06 with spin–orbit coupling, r²SCAN's mean masses were 8% off for the electrons of 12 semiconductors and 13% off for the holes of nine, which were mostly too light."}, "notes": ["A carrier's mass is the harmonic mean over directions.", "The distance to the next band is the least at one k-point, among the states within 0.1 eV of the edge.", "Spin–orbit coupling on its heavy atoms can change the masses markedly.", "Spin–orbit coupling splits a degenerate valence top, and can make the holes' density-of-states mass lighter.", "Coordinates of k are in the reciprocal axes of the conventional cell.", "The remaining notes are on the crystal's structure and ground state.", "The gap in r²SCAN+rVV10 is typically 20 to 30% too narrow, by our tests."], "structure": {"cell": {"a": 8.912, "c": 8.427}, "sites": [["Cs", "2a", 0, 0, 0], ["Rb", "2b", 0, 0, 0.5], ["Rb", "2c", 0, 0.5, 0.25], ["Sb", "2d", 0, 0.5, 0.75], ["Se", "8g", 0.1551, 0.3281, 0.586]], "relaxed_in": "r²SCAN+rVV10", "starting_structure": "a calculated one from the Alexandria database"}, "values": {"electron_mass_mₑ": 1.2, "electron_masses_by_direction_mₑ": {"in the ab plane": 1.1, "along c": 1.2}, "electron_density_of_states_mass_mₑ": 1.1, "effective_density_of_conduction_states_at_300_K_per_cm3": 2.9e+19, "conduction_bottom_at": "zone-boundary point k = (1, 0, 0)", "distance_to_the_next_conduction_band_eV": 1.62, "hole_mass_mₑ": 2.2, "hole_masses_by_direction_mₑ": {"in the ab plane": 1.8, "along c": 3.9}, "hole_density_of_states_mass_mₑ": 5.2, "effective_density_of_valence_states_at_300_K_per_cm3": 3e+20, "valence_top_at": "zone-boundary point k = (1, 0, 0)", "distance_to_the_next_valence_band_eV": 0.0}, "ground_state": {"method": "r²SCAN+rVV10", "program": "dft", "energy_above_hull_meV_per_atom": 106, "magnetic_order": "none"}, "notes_on_the_results": {"notes": ["Two bands meet at the valence top, to within 5 meV."]}, "run_times": {"this_property": ["r²SCAN+rVV10 single point with band energies (8 atoms, 3×3×3 k-mesh, bands at 32 k-points): 22 s on 4 vCPUs (Intel Xeon).", "r²SCAN+rVV10 single point with band energies, 4 runs (8 atoms, 3×3×3 k-mesh): from 13 s to 25 s (both of those: bands at 320 k-points) on 16 vCPUs, summing to 75 s.", "BoltzTraP2, band interpolation and Boltzmann transport (8 atoms, 5 bands, 473 irreducible k-points): 4 s on 4 vCPUs (AMD EPYC).", "Together these used 22 vCPU-minutes."]}}